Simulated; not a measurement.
{"title": "K dissolved in Hf", "series": ["Guests in Hf, on the host's site", "K in elemental metals, on the host's site"], "method": "Plane-wave PAW DFT in our DFT code, in a neutral periodic cell of the ideal crystal, of fixed size, at 0 K, with no zero-point energy or spin–orbit coupling. The learned potential PET-MAD-S 1.6 proposed starting structures, and gives none of the values. r²SCAN relaxed them with quicker settings: a 2×2×2 k-mesh, a smearing of 0.2 eV, coarser grids, larger cores for a host's late metals, and plane waves that fade out around 390 eV. r²SCAN's energies are single points at those structures, on a 5×5×5 mesh (interpolated from a coarser one) with that cutoff at 390 eV and a search for lower electronic and magnetic states, and are extrapolated from a smearing of 0.1 eV to none. PBEsol, RPBE and optB86b-vdW gave single points on the coarse mesh, with spin only where r²SCAN has moments and with those structures stretched to each one's own lattice, and take r²SCAN's correction for the mesh.", "definitions": "A solution energy is that of putting one guest atom in the crystal, and is positive where that costs energy. The guest comes from body-centred cubic K. A removed host atom joins the host. A relaxation volume is by how much the defect would swell the crystal at a fixed shape (which the bulk modulus also assumes), from the cell's pressure. The strain energy is roughly what that swelling would take off the solution energy, and hasn't been taken off. A route's highest saddle includes the making of any vacancy, and so is its activation energy in equilibrium, along its easiest direction. Routes and sites that aren't listed aren't compared, and may be lower.", "known_errors": "These solution energies haven't been checked against measurements. In metals, solutes' activation energies by vacancies were on average 6% off the measured ones, and their differences 74%. That misses our mark for the differences. In tests, a final mesh 1.6 times as dense moved 9 solution energies by 0.03 eV on average (0.9% of their size, and 0.06 eV at most). Cells of twice the size moved 15 solution energies by 0.05 eV on average (1.4% of their size, and 0.19 eV at most). VASP in our DFT code's place moved 9 solution energies by 0.01 eV on average (0.3% of their size, and 0.03 eV at most).", "host": {"name": "Hf", "structure": "hexagonal close-packed", "space_group": "P6_3/mmc (194)", "r²SCAN lattice constants, Å": [3.199, 3.199, 5.047], "r²SCAN bulk modulus, GPa": 110, "supercell": "96 sites, at least 12.79 Å from their images"}, "sites": {"on the Hf site": {"solution energy, eV": {"r²SCAN": 3.91, "PBEsol": 3.64, "RPBE": 3.85, "optB86b-vdW": 3.53}, "agreement": "r²SCAN, PBEsol, RPBE and optB86b-vdW put it from 3.53 to 3.91 eV, a spread of 10% of r²SCAN's value.", "in r²SCAN": {"guest's nearest atoms' distances, Å": {"Hf": [3.21, 3.21, 3.22, 3.22, 3.22, 3.22, 3.27, 3.27, 3.27, 3.27, 3.27, 3.27]}, "guest's moment, μB": 0.0, "relaxation volume, Å³": 8.8, "those distances in the perfect crystal, Å": {"Hf": [3.13, 3.13, 3.13, 3.13, 3.13, 3.13, 3.2, 3.2, 3.2, 3.2, 3.2, 3.2]}, "guest's distance from the site, Å": 0.0, "largest move of a host atom, Å": 0.1, "strain energy of the fixed cell, eV": 0.01, "atoms around the guest (x y z from it, Å)": "Hf -1.67 -0.96 -2.57; Hf 0.00 1.93 -2.57; Hf 1.67 -0.97 -2.57; Hf 0.00 1.93 2.58; Hf -1.67 -0.96 2.58; Hf 1.67 -0.96 2.58; Hf -1.63 -2.83 0.00; Hf 1.64 2.83 0.00; Hf 1.63 -2.84 0.00; Hf 3.27 0.01 0.00; Hf -1.65 2.83 0.00; Hf -3.27 0.01 0.00"}}}, "compared": {"each route's highest saddle over the guest on its lowest site, eV": {"by vacancies": {"r²SCAN": 3.15, "PBEsol": 2.95, "RPBE": 2.84, "optB86b-vdW": 2.92}}}, "run_times": ["r²SCAN relaxation of the perfect supercell, in our DFT code (96 atoms): 105 s on 16 vCPUs (AMD EPYC).", "r²SCAN single points at the full cutoff, on the fine mesh with a search for lower electronic states, and on the coarse mesh, in our DFT code (96 atoms): 1,167 s on 32 vCPUs (AMD EPYC).", "single points in PBEsol, RPBE, optB86b-vdW, in our DFT code (96 atoms): 333 s on 8 vCPUs (AMD EPYC).", "relaxations of a reference crystal or molecule in each functional, in our DFT code, 4 runs (2 atoms): 7 to 15 s each on 8 vCPUs (AMD EPYC).", "a search for single sites' forms with the learned potential PET-MAD-S 1.6, which only proposes structures (96 atoms): 39 s on 4 vCPUs (Intel Xeon).", "r²SCAN relaxations of one site, in our DFT code (96 atoms): 388 s on 8 vCPUs (AMD EPYC 9755).", "r²SCAN single points at the full cutoff, on the fine mesh with a search for lower electronic states, and on the coarse mesh, in our DFT code (96 atoms): 61 s on one H100.", "single points in PBEsol, RPBE, optB86b-vdW, in our DFT code (96 atoms): 16 s on one H100."]}